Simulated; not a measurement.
{"fragment": "Pt(CH2CHCH2)", "formula": "PtC3H5", "face": "Pt(111)", "about": "Part of a network of reactions for the thermal atomic layer deposition of Pt on itself. The slab was cut from the crystal at rev-vdW-DF2's lattice (a = 3.954 Å), and is 6.8 Å thick, with its lowest 50% of atoms held. In rev-vdW-DF2's tests of this slab with Cl, CO and an adatom, a finer k-mesh than the energies' moved an energy of adsorption by up to 0.02 eV (1.5%), a wider cell (where the site was the same) by 0.03 eV (1.7%), and more held layers by 0.04 eV (2.7%), where the percentages are of those energies' mean size.", "method": "Plane-wave PAW DFT. rev-vdW-DF2 made the structures and vibrations, from starts that learned potentials proposed, and r²SCAN+rVV10, optB88-vdW and RPBE are single points on those structures. optB88-vdW is close kin to rev-vdW-DF2, so their agreement shows little, and RPBE has no dispersion, so it binds large fragments too weakly. A star marks what is adsorbed. Each fragment is alone in its cell on a clean face, where a film that grows is crowded and rough. Energies are electronic, with no zero-point energy unless they say so. The slab is Pt76, with its lowest 38 atoms held, in a cell of 1.29 nm² by 25 Å, with a dipole correction. Its k-mesh is 2×2 shifted for structures and 3×3 shifted for energies, which are extrapolated from a Gaussian smearing of 0.2 eV. Each energy had a search for lower electronic states. rev-vdW-DF2's also tested for a magnet, and the other methods have spin only where it found one. Free molecules and solids were relaxed in rev-vdW-DF2 too, in cells and meshes of their own, and each method has one cutoff for them and the slab. Atoms count as bonded within 1.22 times the sum of their covalent radii plus 0.1 Å, and hollows of different stacking aren't told apart. Wavenumbers are with the slab held still, so by the reduced mass the stretch of a bond to one of its atoms is too low, by up to about half where that atom is much the lighter.", "search": "The learned potential PET-MAD relaxed 112 starts, which were made by docking it at random sites. It then tried 64 changes to the lowest. Another learned potential relaxed 144 more starts. DFT relaxed 5 of the proposed structures.", "known_errors": ["Against 9 binding energies of H, O and small molecules on Ru, Rh and Ir, derived from measurements, the mean absolute error was 0.33 eV (29% of the mean size) in rev-vdW-DF2, 0.49 (43%) in r²SCAN+rVV10, 0.33 (29%) in optB88-vdW and 0.29 (25%) in RPBE. In rev-vdW-DF2, all of them were too strong. RPBE's error is mostly that of NH₃ and two alkanes, which it binds too weakly or not at all. In rev-vdW-DF2, 7 differences between them of over 0.2 eV (0.61 on average) were 25% off, and 100% had the right sign. So rev-vdW-DF2 missed our pass mark (0.2 eV and 25%, with differences under 50% off and 85% right in sign). Trends between faces are barely tested. No measured case had a halogen, a precursor or a large ligand, or was on Mo or a compound.", "In all 26 whole reactions that were checked against tabulated enthalpies (of metal halides, carbonyls and RuO₄), all four methods put the way from the gaseous precursor to the film too far uphill, by a mean 1.6 to 1.9 eV a molecule (47% to 57% of the mean size). Their spread doesn't show this error, and how it's shared among the steps is unknown.", "A random 75 early fragments were searched again, about three times as hard and from another seed. In rev-vdW-DF2 that found a state over 0.1 eV lower (3% of a mean formation energy) in 6 of them, by at most 0.8 eV. The larger ones among them had had about 50 to 65 starts on PET-MAD, where later ones have 112."], "formation_energy_eV": {"reaction": "Pt(solid) + 3 CH4(g) → Pt(CH2CHCH2)* + 3.5 H2(g)", "rev-vdW-DF2": 2.45, "r²SCAN+rVV10": 2.55, "optB88-vdW": 2.4, "RPBE": 3.37, "range": "0.97 eV, 36% of their mean size (0.15 eV without RPBE)", "signs": "agree"}, "in_rev-vdW-DF2": {"bonded": "Pt to 3 Pt; C to 1 Pt", "bonds_to_the_slab_Å": {"Pt1–Pt(s)": [2.58, 2.61, 2.64], "C2–Pt(s)": [2.1]}, "own_bonds_Å": {"C2–H3": 1.1, "C2–H4": 1.1, "Pt1–C5": 2.18, "C2–C5": 1.48, "C5–H6": 1.1, "Pt1–C7": 2.11, "C5–C7": 1.42, "C7–H8": 1.09, "C7–H9": 1.09}, "bader_charge_e": 0.15, "bader_charges_e": {"Pt1": 0.1, "C2": -0.04, "H3": 0.04, "H4": 0.03, "C5": -0.03, "H6": 0.05, "C7": -0.09, "H8": 0.05, "H9": 0.05}, "work_function_eV": {"clean": 5.95, "with_it": 5.14}, "d_band_centre_of_the_bonded_atoms_when_clean_eV": -2.18, "largest_move_of_a_slab_atom_Å": 0.2, "wavenumbers_cm-1": "63 80 100 122 130 215 328 397 450 542 717 733 879 925 962 997 1053 1167 1192 1351 1403 1447 2938 3000 3004 3029 3087", "poses_and_their_eV_above_it_on_the_structures_mesh": [["Pt to 3 Pt; C to 1 Pt", 0.0], ["Pt to 3 Pt", 0.1], ["Pt to 3 Pt", 0.11], ["Pt to 3 Pt; C to 1 Pt (×2)", 0.26], ["Pt to 4 Pt; C to 1 Pt (×2)", 0.42]], "structure_Å": "Pt1 0.00 0.00 1.98; C2 1.90 -2.45 2.30; H3 1.98 -3.51 2.58; H4 2.83 -1.92 2.53; C5 0.72 -1.82 2.94; H6 -0.16 -2.46 3.03; C7 0.81 -0.68 3.80; H8 1.79 -0.23 3.99; H9 0.06 -0.54 4.58; Pt(s) -0.80 -1.52 -0.03; Pt(s) -1.08 1.38 0.04; Pt(s) 1.62 0.26 -0.02; Pt(s) 1.83 -2.55 0.20"}, "run_times": ["a search for a fragment's poses with the learned potential PET-MAD (85 atoms): 400 s on 16 vCPUs (AMD EPYC).", "relaxations with a learned potential, and not DFT (85 atoms): 21 s on one shared H100.", "rev-vdW-DF2 relaxation of a slab, 6 runs (76 to 85 atoms): 85 to 356 s each on 16 vCPUs (AMD EPYC, Intel Xeon).", "rev-vdW-DF2 single point on a slab, with a search for lower electronic states, 3 runs (76 to 85 atoms): 26 to 482 s each on 16 vCPUs (AMD EPYC).", "r²SCAN+rVV10 single point on a slab, with a search for lower electronic states, 2 runs (76 to 85 atoms): 201 to 281 s each on 16 vCPUs (AMD EPYC).", "optB88-vdW single point on a slab, with a search for lower electronic states, 2 runs (76 to 85 atoms): 106 to 112 s each on 16 vCPUs (AMD EPYC, Intel Xeon).", "RPBE single point on a slab, with a search for lower electronic states, 2 runs (76 to 85 atoms): 88 to 271 s each on 16 vCPUs (Intel Xeon).", "rev-vdW-DF2 force constants of an adsorbate by finite differences in the DFT code, 2 runs (85 atoms): 714 to 1,661 s each on 16 vCPUs (AMD EPYC, Intel Xeon)."]}